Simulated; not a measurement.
{"formula": "CuHg2AlS4", "space_group": "I-4", "property": "Raman spectrum", "method": {"name": "harmonic modes at Γ, from force constants, Born charges and Raman tensors by perturbation theory in r²SCAN, with Placzek's formula for a powder's areas at 532 nm and 300 K, off resonance", "program": "The DFT code, with our own scripts for the modes, their symmetries and their areas", "known_error": "In our tests on 40 insulators, half of 110 measured Raman lines were met within 1.4%, and nine in ten within 7%."}, "notes": ["Strongest means of largest area. Widths aren't calculated, and a narrow line may stand taller.", "Copper's filled 3d levels lie too high in r²SCAN, which often makes the gap far too narrow, so the electrons' response may be several times too large.", "Stability away from Γ wasn't calculated.", "The values leave out spin–orbit coupling.", "The remaining notes are on the crystal's structure and ground state.", "r²SCAN puts Cu's and Ag's filled d levels too high, so such a compound's gap is typically 0.6 to 1.1 eV too narrow, and can close."], "caution": "Some of these results are doubtful; see the notes after them.", "values": {"lines_allowed_by_symmetry": 15, "strongest_line_cm-1": null, "strongest_line_percent_of_area": null, "strongest_line_efficiency_1e-9_per_cm_per_sr": null, "total_efficiency_1e-9_per_cm_per_sr": null, "lines": [{"frequency_cm-1": 36, "symmetry": "E", "area_percent_of_strongest": null, "kinetic_energy_and_motion": "Hg 88%"}, {"frequency_cm-1": 46, "symmetry": "B", "area_percent_of_strongest": null, "kinetic_energy_and_motion": "Hg 61%, Cu 25%"}, {"frequency_cm-1": 52, "symmetry": "B", "area_percent_of_strongest": null, "kinetic_energy_and_motion": "Hg 63%, S 17%"}, {"frequency_cm-1": 87, "symmetry": "E", "area_percent_of_strongest": null, "kinetic_energy_and_motion": "Cu 53%, Hg 25%, S 15%"}, {"frequency_cm-1": 150, "symmetry": "B", "area_percent_of_strongest": null, "kinetic_energy_and_motion": "Cu 50%, S 35%"}, {"frequency_cm-1": 153, "symmetry": "E", "area_percent_of_strongest": null, "kinetic_energy_and_motion": "S 44%, Cu 24%, Al 17%"}, {"frequency_cm-1": 247, "symmetry": "E", "area_percent_of_strongest": null, "kinetic_energy_and_motion": "S 90%"}, {"frequency_cm-1": 253, "symmetry": "B", "area_percent_of_strongest": null, "kinetic_energy_and_motion": "S 82%"}, {"frequency_cm-1": 261, "symmetry": "E", "area_percent_of_strongest": null, "kinetic_energy_and_motion": "S 82%; stretches Cu–S"}, {"frequency_cm-1": 267, "symmetry": "A", "area_percent_of_strongest": null, "kinetic_energy_and_motion": "S 100%"}, {"frequency_cm-1": 272, "symmetry": "A", "area_percent_of_strongest": null, "kinetic_energy_and_motion": "S 100%"}, {"frequency_cm-1": 290, "symmetry": "B", "area_percent_of_strongest": null, "kinetic_energy_and_motion": "S 93%; stretches Cu–S"}, {"frequency_cm-1": 342, "symmetry": "A", "area_percent_of_strongest": null, "kinetic_energy_and_motion": "S 100%"}, {"frequency_cm-1": 412, "symmetry": "E", "area_percent_of_strongest": null, "kinetic_energy_and_motion": "Al 58%, S 42%; stretches Al–S"}, {"frequency_cm-1": 431, "symmetry": "B", "area_percent_of_strongest": null, "kinetic_energy_and_motion": "Al 60%, S 39%; stretches Al–S"}], "optical_modes_by_where_symmetry_allows_them": {"Raman": "3A", "Raman and infrared": "6B + 6E"}, "mean_electronic_permittivity": 8.45}, "structure": {"cell": {"a": 5.648, "c": 10.938}, "sites": [["Cu", "2a", 0, 0, 0], ["Hg", "2b", 0, 0, 0.5], ["Hg", "2c", 0, 0.5, 0.25], ["Al", "2d", 0, 0.5, 0.75], ["S", "8g", 0.2057, 0.2531, 0.8745]], "relaxed_in": "r²SCAN", "starting_structure": "a calculated one from the Alexandria database"}, "ground_state": {"method": "r²SCAN", "program": "dft", "energy_above_hull_meV_per_atom": 16, "magnetic_order": "none"}, "notes_on_the_results": {"notes": ["In r²SCAN the least direct gap is only 0.50 eV, which is too small for us to rely on a response of third order. So the lines' areas are unsettled, and nothing that rests on them counts as a value.", "Its lines under 50 cm⁻¹ aren't counted among the strongest, in the shares or in the efficiencies. They lie close to the laser's own line, and their areas go nearly as the inverse square of an unsure frequency. As calculated, and in percent of the strongest line above 50 cm⁻¹, those areas are 12 at 36 and 9 at 46 cm⁻¹.", "By the unsettled areas, the line of largest area above 50 cm⁻¹, at 272 cm⁻¹ and of symmetry A, has an efficiency of 10427 × 10⁻⁹ per cm and steradian, and 34% of the area of all the transverse lines above 50 cm⁻¹. Together, they have 30396 in the same unit.", "With a least direct gap of only 0.50 eV in r²SCAN, the Raman strengths are rough, and in our test a gap of 1.2 eV gave ZnO the wrong strongest line. They grow fast as a gap narrows, so any error in the gap shows in them, and a laser of 2.33 eV that is near the real gap, or above it, gives other strengths, by resonance.", "Polar modes are given at their transverse frequencies, with only the Raman area that is scattered within about 15 cm⁻¹ of those. Their longitudinal and oblique waves scatter at other frequencies, up to 448 cm⁻¹, and are left out of the lines, the total and the shares."]}, "run_times": {"this_property": ["r²SCAN DFPT Γ-point phonons, permittivity and Born charges with their ground state (8 atoms, 245 k-points, 245-point k-mesh for the density and further k-points of its own for the field's response): 74 s on 16 vCPUs (AMD EPYC).", "r²SCAN DFPT Raman tensors and χ⁽²⁾ with their ground state (8 atoms, 4×4×4 k-mesh, 8×8×8 k-mesh for the density and further k-points of its own for the field's response): 4.5 min on 16 vCPUs (AMD EPYC).", "Together these used 92 vCPU-minutes."]}}